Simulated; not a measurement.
{"formula": "MoP2", "space_group": "Cmc2_1", "property": "surface energy and work function", "of": {"face": "(0 2 1)", "terminations": ["P, with P at 0.84 Å and Mo at 1.60 Å beneath it as cut", "P, with P at 1.13 Å and Mo at 1.46 Å beneath it as cut"]}, "method": {"name": "r²SCAN on a slab", "program": "dft", "known_error": "In our r²SCAN tests, work functions were 0.2 eV too low on average and up to 0.7 (37 faces of 16 crystals), and five elements' mean surface energies within 21% of measurement; compounds' are untested."}, "notes": ["The surface stress is rough: in our test on one face of a metal, it went from 0.8 to 1.9 N/m with the mesh and the thickness.", "The cut parts a slightly buckled plane of atoms, and a face that ends in the whole plane can have very different values.", "The cut breaks 12.6 Mo–P (2.48 to 2.51 Å), 8.4 P–P (2.16 Å) and 4.2 Mo–Mo (3.26 Å) bonds per nm², for the two new faces together.", "The slab's two sides differ, so its energy and stress are their means, and any pair of numbers is in the order of the terminations.", "The slab is bare and stoichiometric. A learned potential (PET-OMat) chose its cut and starting positions, from which r²SCAN relaxed it, with its middle held. A reconstruction may have been missed, and no other thickness was tried."], "caution": "Some of these results are doubtful; see the notes after them.", "values": {"mean_surface_energy_J_per_m2": 1.71, "work_function_eV": [5.24, 5.16], "mean_tensile_surface_stress_averaged_over_directions_N_per_m": 4.3, "outer_atoms_move_out_from_slab_middle_A": [{"P": -0.59}, {"P": -0.3}]}, "structure": {"cell": {"a": 3.162, "b": 11.197, "c": 5.001}, "sites": [["Mo", "4a", 0, 0.0934, 0], ["P", "4a", 0, 0.2995, 0.1967], ["P", "4a", 0, 0.4311, 0.8808]], "relaxed_in": "r²SCAN", "starting_structure": "a calculated one from the Materials Project", "slab": {"atoms": 24, "thickness_A": 14.9, "surface_cell": {"a": 3.16, "b": 7.67, "gamma": 101.9}}}, "ground_state": {"method": "r²SCAN", "program": "dft", "energy_above_hull_meV_per_atom": 0, "magnetic_order": "none"}, "notes_on_the_results": {"notes": ["Relaxing moves P atoms by up to 1.2 Å, so the values are of a face that has rearranged, and may no longer end as it was cut.", "Another cut of this face gives 1.61 J/m², as the mean of its two sides.", "The remaining notes are on the crystal's structure and ground state.", "Learned potentials relaxed some other structures of this formula and put them higher, and DFT didn't calculate them, so one may still be lower."]}, "run_times": {"this_property": ["The learned potential PET-OMat, first guess at the structure, which DFT may not use (6 atoms): 9 s on 4 vCPUs (AMD EPYC).", "The learned potential PET-OMat, screening and relaxations of candidate slabs, 3 runs (at most 112 atoms): from 25 s (1 face) to 2.3 min (13 faces) on 16 vCPUs, summing to 3.2 min.", "r²SCAN relaxation in a fixed cell, 5 runs (cell with vacuum): from 16 s (18 atoms, 96 k-points, 6 steps) to 2.8 min (48 atoms, 30 k-points, 6 steps) on 16 vCPUs (AMD EPYC), summing to 6.8 min.", "r²SCAN single point, 3 runs: from 47 s (6 atoms, 2,376 k-points) to 97 s (18 atoms, 198 k-points, cell with vacuum) on 4 vCPUs (Intel Xeon), summing to 3.4 min.", "r²SCAN single point, 6 runs: from 24 s (6 atoms, 2,255 k-points) to 2.0 min (48 atoms, 72 k-points, cell with vacuum) on 16 vCPUs, summing to 6.8 min.", "Together these used 4.7 vCPU-hours.", "These runs were for 5 cuts of its faces together."]}}